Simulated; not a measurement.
{"formula": "C4H8N2O2S", "space_group": "P-1", "property": "relaxed structure and formation energy", "method": {"name": "r²SCAN+rVV10", "program": "dft", "known_error": "On molecular and organic crystals with hydrogen in our tests, none with a Hubbard U, it put 14 formation energies 0.1 eV per atom below their measured enthalpies, and made volumes 5% too small, on average. Its competing phases and elements may have used any of our builds. Put on one zero, their energies agreed within 0.13 meV per atom in nine of ten, but about one magnetic run in fifty ended in another state."}, "notes": ["The hull is built from a list of measured and predicted phases of these elements, in the same method. Most of those were relaxed by a learned potential and then loosely by DFT, which in a few left the potential's cell as it was.", "The formation energy leaves out zero-point energy, which matters with so much hydrogen, and in our tests those of compounds rich in N–H bonds lay 0.06 to 0.19 eV per atom below their measured enthalpies.", "The cohesive energy is relative to free atoms, and not to free molecules.", "An organic compound can lie far above the hull and still keep, since its bonds change only over high barriers.", "The groups are judged by their atoms' distances, and leave out bonds to metals.", "A label such as C1 counts that element's sites, in the structure's order.", "The formation energy is relative to graphite, H₂ molecules, O₂ molecules, N₂ molecules and orthorhombic S₈.", "Our list of phases has no other structure of this formula, so none was compared.", "In a crystal of molecules, the gap in r²SCAN+rVV10 was typically 35 to 45% narrower than by G₀W₀ in our tests."], "values": {"formation_energy_eV_per_atom": -0.161, "energy_above_hull_meV_per_atom": 367, "cohesive_energy_eV_per_atom": 4.15, "band_gap_eV": 2.69, "gap_is_direct": false, "least_direct_gap_eV": 2.73, "density_g_per_cm3": 1.59, "volume_Å3_per_atom": 9.13, "magnetic_order": "none", "covalent_groups_of_non_metals_per_formula_unit": {"C4H8N2O2S": 1}, "dimensions_of_bonding": 0, "is_polar": false, "nearest_neighbours_Å": {"H–N": 1.02, "C–H": 1.07, "O–N": 1.25, "C–N": 1.33, "C–S": 1.74}, "neighbours": {"C1": "3 H at 1.09 Å and 1 S at 1.80 Å", "C2": "3 H at 1.09 Å and 1 N at 1.45 Å", "C3": "1 H at 1.07 Å, 1 N at 1.37 Å and 1 C at 1.40 Å (N–C–C 124°)", "C4": "1 N at 1.33 Å, 1 C at 1.40 Å (N–C–C 125°) and 1 S at 1.74 Å", "H1, H2, H3, H4, H6, H7 and H8": "1 C at 1.07 to 1.09 Å", "H5": "1 N at 1.02 Å, facing 1 O at 1.92 Å (N–H···O 127°)", "O1 and O2": "1 N at 1.25 to 1.27 Å", "N1": "1 H at 1.02 Å and 2 C at 1.33 and 1.45 Å (C–N–C 125°)", "N2": "2 O at 1.25 and 1.27 Å and 1 C at 1.37 Å", "S": "2 C at 1.74 and 1.80 Å (104° apart)"}, "lowest_mixture_of_other_formulas": [{"formula": "(NH4)2SO4", "space_group": "Pna2_1", "share_of_atoms": 0.441, "formation_energy_eV_per_atom": -0.92, "structure_is_from": "the Materials Project"}, {"formula": "(NH4)2S", "space_group": "Fm-3m", "share_of_atoms": 0.324, "formation_energy_eV_per_atom": -0.377, "structure_is_from": "OQMD"}, {"formula": "C", "share_of_atoms": 0.235}], "energy_above_that_mixture_meV_per_atom": 367}, "measured": ["Measured at 173 K: a = 5.777 Å, b = 7.105 Å, c = 8.690 Å, α = 105.69°, β = 90.65° and γ = 106.53° (Linden et al., Acta Crystallographica C, 1999; COD 2009011). The relaxed volume is 5.3% smaller. In the measured cell, the relaxed fractional coordinates put every atom but H within 0.13 Å of its measured place, and every H within 0.26 Å. A measured place of H is often rough, above all where it was found with X-rays, which hardly see H and put it too near the atom that it is bonded to.", "Measured: volume 9.64 Å³/atom (173 K, diffraction)."], "structure": {"cell": {"a": 5.666, "b": 6.828, "c": 8.629, "alpha": 104.63, "beta": 89.87, "gamma": 105.62}, "sites": [["C", "2i", 0.0023, 0.0021, 0.242], ["C", "2i", 0.2615, 0.6082, 0.3803], ["C", "2i", 0.4402, 0.225, 0.9741], ["C", "2i", 0.4812, 0.2535, 0.8201], ["H", "2i", 0.0636, 0.9083, 0.1363], ["H", "2i", 0.0567, 0.8689, 0.783], ["H", "2i", 0.0661, 0.532, 0.3789], ["H", "2i", 0.154, 0.0652, 0.334], ["H", "2i", 0.165, 0.5842, 0.1366], ["H", "2i", 0.2596, 0.1607, 1.0087], ["H", "2i", 0.3116, 0.7554, 0.4755], ["H", "2i", 0.366, 0.5042, 0.4037], ["O", "2i", 0.1572, 0.6438, 0.9314], ["O", "2i", 0.4355, 0.7377, 0.7687], ["N", "2i", 0.3052, 0.6464, 0.2238], ["N", "2i", 0.3798, 0.7164, 0.9049], ["S", "2i", 0.2386, 0.1609, 0.6726]], "relaxed_in": "r²SCAN+rVV10", "before_relaxation": {"source": "a measured one from the Crystallography Open Database", "space_group": "P-1", "cell": {"a": 5.777, "b": 7.105, "c": 8.69, "alpha": 105.69, "beta": 90.65, "gamma": 106.53}, "sites": [["C", "2i", 0.0042, 0.0038, 0.239], ["C", "2i", 0.2808, 0.6218, 0.3802], ["C", "2i", 0.4436, 0.2254, 0.9763], ["C", "2i", 0.4764, 0.2489, 0.8224], ["H", "2i", 0.0429, 0.919, 0.1395], ["H", "2i", 0.0527, 0.8885, 0.7845], ["H", "2i", 0.1089, 0.5544, 0.3855], ["H", "2i", 0.1498, 0.0666, 0.3154], ["H", "2i", 0.201, 0.612, 0.153], ["H", "2i", 0.2843, 0.1618, 0.9985], ["H", "2i", 0.333, 0.754, 0.4632], ["H", "2i", 0.3774, 0.5351, 0.398], ["O", "2i", 0.1551, 0.6383, 0.9307], ["O", "2i", 0.4198, 0.7294, 0.767], ["N", "2i", 0.3154, 0.6546, 0.2226], ["N", "2i", 0.3725, 0.7112, 0.9034], ["S", "2i", 0.2294, 0.1531, 0.6755]]}}, "notes_on_the_results": {"notes": ["DFT reaches this structure both by itself and after a learned potential has taken the relaxation's first steps. No distortion of lower symmetry was looked for, except any that an order of spins or orbitals brings, so the crystal may be unstable against one.", "Its volume ends 5% smaller than in the measured structure from which it began. The calculation leaves out thermal and zero-point expansion.", "The strongest bonds, judged by their lengths, form separate C₄H₈O₂N₂S groups, and the shortest contact between those is H–O at 2.03 Å. Between atoms other than H it is O–O at 2.78 Å.", "The relaxed crystal is itself among the listed phases, and the Materials Project or the COD lists a sample in its space group.", "No moments survive from a start with parallel spins.", "The band gap is indirect, from a point near k = (0.25, −0.57, 0.29) to the zone-boundary point k = (0.5, −0.5, 0). The least direct gap lies at a point near k = (0.42, −0.48, 0.22). Here k is in the reciprocal axes of the conventional cell."]}, "run_times": {"relaxation_and_ground_state": ["The learned potential PET-MAD, first guess at the structure, which DFT may not use (34 atoms): 22 s on 4 vCPUs (AMD EPYC).", "r²SCAN+rVV10 single point, 2 runs (34 atoms, 36 k-points, spin-polarised): 8 to 11 s each on 16 vCPUs (AMD EPYC).", "r²SCAN+rVV10 relaxation, 5 runs (34 atoms): from 8 s (36 k-points, 2 steps) to 37 s (36 k-points, 21 steps) on 16 vCPUs (AMD EPYC), summing to 77 s.", "r²SCAN+rVV10 single point with band energies, 3 runs (34 atoms, 36 k-points): from 5 s (bands at 15 k-points) to 12 s (bands at 102 k-points) on 16 vCPUs (AMD EPYC), summing to 25 s.", "Together these used 34 vCPU-minutes."]}}